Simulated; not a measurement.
{"material": "amorphous SiO₂/largely crystalline HfO₂ with an oxide layer of 75% Pm and 25% Ce", "family": "dipole layers between amorphous silica and largely crystalline hafnia", "design": {"dopant": "Ce", "codopant": "Pm", "share": 75}, "added_cations_1e14_per_cm2": {"Ce": 1.81, "Pm": 5.44}, "method": "Learned potentials made this structure. NEP89 quenched the two films, and PET-MAD relaxed them, and then, with every mass set to 25 u, melted the middle of the stack at 5000 K, held it at 3200 K for 4.5 ps, cooled it to 1400 K in 9 ps and then to 100 K, and relaxed it. r²SCAN in our DFT code at 500 eV (PAW, Γ point, dipole correction) then relaxed it for up to 12 steps, towards 0.12 eV/Å. Atoms tagged 0 stayed where the potentials put them, and those tagged 2 moved as one body. The undoped stacks' and crystalline oxides' values were calculated beforehand in our DFT code, with the same PAW files. A threshold shift is the vacuum step of a blank, which is the same stack with a layer of HfO₂, less this stack's. The learned potential is poor for open 4f shells, so it melted La in place of Pm, and only the DFT relaxation tells the two apart. There Pm is trivalent, with its 4f electrons held in the core, so their levels are left out of the gap.", "check_against_measurements": "This method missed its check: for six elements, differences between mean shifts were 0.32 V off, where 0.25 was allowed and predicting no change gives 0.44. That supports a large change's direction, and not its size. The other quantities are unchecked. No measured shift was compared for Ce. No measured shift was compared for Pm.", "limits": "There is no silicon channel, gate metal or fixed charge, and the layer was put at the interface by hand. The potentials have no explicit long-range electrostatics. PET-MAD's energies favour large dipoles more than r²SCAN's do, so it probably exaggerates differences between layers. The slab's free faces can set its gap. The melt's height is fixed by an assumed volume for each oxide, which the added thickness mostly repeats.", "note": "This is one small glass. Its step scatters from glass to glass by 0.6 to 1.2 V, depending on the layer, so only the mean of many is a prediction. A state's shares are as our DFT code divides it among the atoms, and another division would give other shares.", "caution": "Some of these results are doubtful; see the notes after them.", "zero_of_the_shifts": "The blank only adds HfO₂ to HfO₂, which should shift nothing, yet its vacuum step lies 0.26 ± 0.05 V from that of the stack with no layer, for an unknown cause. So the zero of these shifts is unsure by about that much, and those from the blank were mostly more negative than the measured ones.", "threshold_shift_of_all_cells_V": {"mean": -0.546, "standard_error": 0.064, "cells": 127, "mean_from_the_stack_with_no_layer": -0.279}, "r2SCAN": {"vacuum_step_hafnia_less_silica_eV": -1.125, "slab_gap_eV": 1.734, "highest_filled_state_shares": {"O": 0.93, "Si": 0.01, "Hf": 0.0, "Ce": 0.01, "Pm": 0.05}, "lowest_empty_state_shares": {"O": 0.04, "Si": 0.0, "Hf": 0.0, "Ce": 0.96, "Pm": 0.0}, "threshold_shift_V": -0.781, "largest_force_left_eV_per_angstrom": 0.655, "dopants": {"Ce": {"effective_coordination_number": 5.64, "oxygen_bond_angstrom": 2.289, "share_of_its_oxygens_on_Si": 0.5, "share_of_its_oxygens_on_Hf": 0.4}, "Pm": {"effective_coordination_number": 4.74, "oxygen_bond_angstrom": 2.323, "share_of_its_oxygens_on_Si": 0.54, "share_of_its_oxygens_on_Hf": 0.46}}, "Si_O_Si_bridges": 38, "oxygens_on_one_Si": 20, "O_O_bonds": 0}, "structure_from_the_learned_potentials": {"cell_angstrom": [10.5, 10.5, 30.0], "elements": "O O O O O Si O Si O O O O Si O Si O Si O Si O O O O Si O Si Si Si O Si O O O Si O Si Si O Si Si O O Si O O Si O Si O O O O O O O Si Si O O O O Si O O O O O O Si O O Si O Hf O O O O Hf Hf O O Hf O O Hf O O Hf O Hf O O O O O Hf O Hf O O O O O O O Hf O O O Hf Hf Hf O O Hf O Hf Hf O O O Hf Hf Hf O O O O O O Hf Hf Hf O O Hf O O O O O O Hf O Ce O Pm O O O Pm Pm O O O Pm O Pm Ce O O O O Pm", "tags": "000101110101011001100000000101101110000000101101110011000101111110111101122221211211221121212222121122221221211221121212221111222112111211111212111111111111111111111", "positions_angstrom": [[1.98, 3.914, 8.178], [7.871, 2.614, 8.296], [5.545, 5.747, 6.8], [8.003, 6.885, 10.708], [4.013, 0.08, 6.22], [4.913, 0.808, 15.568], [4.175, 6.769, 9.196], [0.992, 4.434, 11.959], [9.98, 6.447, 5.419], [2.039, 3.138, 12.106], [4.756, 4.007, 8.568], [8.143, 0.515, 13.215], [0.583, 4.335, 8.908], [5.737, 8.409, 10.624], [5.212, 6.059, 15.497], [0.914, 9.46, 9.158], [7.845, 2.907, 6.681], [4.344, 1.922, 11.075], [2.227, 10.271, 9.765], [8.814, 4.104, 6.16], [8.344, 1.584, 5.846], [6.611, 7.559, 8.477], [1.002, 4.284, 5.765], [5.262, 9.753, 6.836], [1.362, 9.98, 6.644], [8.335, 0.04, 6.368], [10.143, 5.045, 6.259], [7.859, 1.484, 14.512], [5.351, 8.254, 6.213], [7.509, 5.352, 10.977], [3.962, 4.95, 18.533], [2.798, 0.661, 8.472], [10.071, 3.901, 12.548], [7.215, 8.079, 9.953], [1.165, 4.74, 15.674], [9.176, 7.733, 6.057], [5.084, 4.227, 6.998], [10.095, 8.07, 7.354], [2.203, 3.553, 6.59], [0.196, 9.522, 7.709], [6.27, 3.27, 6.43], [4.989, 9.603, 8.423], [0.09, 8.804, 17.575], [9.394, 0.018, 7.623], [8.449, 1.711, 10.715], [4.598, 5.221, 9.685], [2.123, 1.965, 6.285], [3.658, 3.242, 11.646], [9.306, 5.742, 14.354], [5.986, 5.345, 10.477], [6.756, 10.362, 6.707], [8.835, 9.25, 5.439], [4.387, 3.646, 13.041], [8.028, 9.43, 10.168], [10.26, 2.956, 9.081], [2.582, 0.539, 6.873], [6.294, 7.138, 6.93], [3.268, 9.071, 10.184], [7.734, 7.048, 6.249], [6.39, 6.74, 14.674], [8.384, 4.357, 10.088], [8.836, 4.426, 13.513], [7.645, 4.969, 12.519], [1.599, 5.534, 12.975], [1.699, 0.308, 11.178], [10.331, 5.324, 7.861], [3.551, 4.583, 10.709], [0.82, 4.93, 10.403], [8.734, 2.837, 9.636], [3.797, 2.393, 19.118], [3.7, 4.014, 6.182], [4.555, 8.366, 9.501], [3.579, 1.41, 14.807], [1.822, 7.421, 23.054], [5.32, 0.738, 24.581], [0.072, 1.051, 22.755], [5.319, 3.545, 24.519], [7.096, 5.176, 18.804], [8.823, 2.171, 23.049], [3.478, 3.835, 20.473], [3.72, 7.684, 18.895], [1.82, 0.738, 24.577], [5.357, 6.419, 19.116], [5.447, 4.46, 15.925], [5.323, 8.798, 24.528], [5.323, 7.422, 23.058], [6.225, 1.307, 14.724], [0.144, 2.472, 18.694], [3.573, 10.087, 24.153], [1.792, 10.14, 20.34], [0.074, 10.089, 24.151], [4.991, 6.934, 16.892], [3.571, 1.052, 22.761], [8.822, 5.986, 24.579], [5.317, 5.984, 24.581], [7.076, 8.83, 22.576], [3.529, 8.976, 20.408], [0.072, 6.304, 22.759], [0.041, 3.66, 20.316], [5.343, 7.607, 20.879], [1.82, 5.985, 24.575], [3.571, 6.305, 22.759], [1.818, 3.545, 24.514], [7.071, 6.306, 22.766], [1.615, 9.367, 17.334], [3.565, 3.575, 22.564], [0.069, 4.834, 24.144], [5.476, 2.339, 20.979], [0.071, 8.825, 22.573], [10.46, 7.652, 18.775], [1.695, 4.996, 17.702], [3.568, 4.835, 24.145], [5.32, 2.17, 23.052], [8.744, 2.494, 20.749], [5.126, 1.448, 17.058], [7.073, 10.088, 24.157], [2.033, 6.777, 17.0], [1.82, 2.17, 23.045], [6.95, 8.933, 20.467], [1.825, 8.796, 24.523], [8.82, 3.546, 24.518], [0.067, 3.576, 22.561], [4.88, 3.444, 17.508], [5.364, 0.987, 19.366], [0.3, 8.815, 20.472], [10.062, 10.041, 18.569], [7.07, 3.579, 22.566], [7.072, 1.056, 22.768], [8.823, 8.797, 24.531], [1.799, 4.77, 19.837], [3.907, 10.159, 18.655], [7.07, 4.836, 24.15], [7.043, 3.79, 20.45], [3.426, 8.399, 16.907], [8.874, 5.056, 20.713], [8.826, 0.739, 24.578], [8.796, 6.296, 19.201], [5.227, 10.106, 20.838], [9.958, 8.603, 13.097], [8.845, 7.932, 20.846], [1.781, 2.521, 20.95], [3.58, 8.828, 22.571], [1.82, 7.668, 20.956], [8.823, 7.424, 23.059], [4.591, 9.728, 15.793], [3.027, 3.817, 14.614], [9.862, 8.237, 16.258], [6.247, 0.607, 11.445], [2.464, 8.346, 14.921], [3.718, 5.883, 14.821], [7.185, 0.016, 19.246], [8.632, 1.466, 18.068], [8.248, 8.024, 14.431], [5.076, 9.938, 12.836], [8.596, 0.99, 15.857], [5.28, 4.943, 20.643], [3.082, 10.015, 13.325], [7.09, 7.648, 18.94], [1.922, 1.053, 18.468], [1.081, 6.744, 14.791], [8.254, 3.073, 14.236], [2.894, 3.357, 16.87], [6.544, 2.696, 18.711], [10.203, 5.037, 18.419], [9.791, 10.258, 11.573]]}, "structure_after_r2SCAN": {"cell_angstrom": [10.5, 10.5, 30.0], "elements": "O O O O O Si O Si O O O O Si O Si O Si O Si O O O O Si O Si Si Si O Si O O O Si O Si Si O Si Si O O Si O O Si O Si O O O O O O O Si Si O O O O Si O O O O O O Si O O Si O Hf O O O O Hf Hf O O Hf O O Hf O O Hf O Hf O O O O O Hf O Hf O O O O O O O Hf O O O Hf Hf Hf O O Hf O Hf Hf O O O Hf Hf Hf O O O O O O Hf Hf Hf O O Hf O O O O O O Hf O Ce O Pm O O O Pm Pm O O O Pm O Pm Ce O O O O Pm", "tags": "000101110101011001100000000101101110000000101101110011000101111110111101122221211211221121212222121122221221211221121212221111222112111211111212111111111111111111111", "positions_angstrom": [[1.98, 3.914, 8.178], [7.871, 2.614, 8.296], [5.545, 5.747, 6.8], [7.976, 6.865, 10.712], [4.013, 0.08, 6.22], [4.977, 1.539, 15.236], [4.145, 6.837, 9.137], [0.936, 4.823, 11.924], [9.98, 6.447, 5.419], [1.967, 3.521, 12.227], [4.756, 4.007, 8.568], [8.386, 0.86, 13.249], [0.583, 4.335, 8.908], [5.738, 8.351, 10.632], [5.1, 6.908, 15.1], [0.914, 9.46, 9.158], [7.845, 2.907, 6.681], [4.149, 2.098, 11.365], [2.214, 10.282, 9.738], [8.814, 4.104, 6.16], [8.344, 1.584, 5.846], [6.611, 7.559, 8.477], [1.002, 4.284, 5.765], [5.262, 9.753, 6.836], [1.362, 9.98, 6.644], [8.335, 0.04, 6.368], [10.143, 5.045, 6.259], [7.99, 1.869, 14.484], [5.351, 8.254, 6.213], [7.427, 5.369, 10.975], [3.975, 5.798, 18.154], [2.798, 0.661, 8.472], [10.044, 4.373, 12.591], [7.209, 8.094, 9.973], [1.144, 5.64, 15.41], [9.176, 7.733, 6.057], [5.084, 4.227, 6.998], [10.095, 8.07, 7.354], [2.203, 3.553, 6.59], [0.196, 9.522, 7.709], [6.27, 3.27, 6.43], [4.989, 9.603, 8.423], [0.096, 9.695, 17.25], [9.394, 0.018, 7.623], [8.488, 1.725, 10.693], [4.554, 5.295, 9.609], [2.123, 1.965, 6.285], [3.567, 3.55, 11.689], [9.064, 6.238, 14.264], [5.919, 5.331, 10.443], [6.756, 10.362, 6.707], [8.835, 9.25, 5.439], [4.374, 4.197, 12.913], [8.123, 9.382, 10.205], [10.26, 2.956, 9.081], [2.582, 0.539, 6.873], [6.294, 7.138, 6.93], [3.269, 9.141, 10.22], [7.734, 7.048, 6.249], [6.287, 7.513, 14.252], [8.318, 4.343, 10.122], [8.782, 4.825, 13.539], [7.483, 4.944, 12.519], [1.596, 6.038, 12.74], [1.625, 0.443, 11.086], [10.331, 5.324, 7.861], [3.432, 4.689, 10.563], [0.756, 5.061, 10.331], [8.732, 2.869, 9.619], [3.802, 3.228, 18.715], [3.7, 4.014, 6.182], [4.561, 8.417, 9.534], [3.651, 2.083, 14.467], [1.823, 8.311, 22.658], [5.32, 1.628, 24.185], [0.072, 1.942, 22.359], [5.319, 4.435, 24.123], [7.107, 6.055, 18.406], [8.823, 3.061, 22.652], [3.507, 4.686, 20.08], [3.726, 8.551, 18.534], [1.82, 1.628, 24.18], [5.361, 7.298, 18.71], [5.334, 5.308, 15.534], [5.324, 9.688, 24.131], [5.324, 8.312, 22.662], [6.309, 1.872, 14.26], [0.144, 3.35, 18.325], [3.573, 10.977, 23.757], [1.805, 11.026, 20.002], [0.074, 10.979, 23.755], [4.946, 7.769, 16.508], [3.572, 1.943, 22.365], [8.823, 6.876, 24.182], [5.318, 6.875, 24.185], [7.076, 9.72, 22.18], [3.528, 9.851, 20.029], [0.072, 7.195, 22.363], [0.056, 4.538, 19.902], [5.353, 8.478, 20.484], [1.821, 6.875, 24.178], [3.572, 7.195, 22.362], [1.819, 4.436, 24.118], [7.072, 7.196, 22.37], [1.593, 10.324, 16.986], [3.566, 4.465, 22.168], [0.07, 5.724, 23.747], [5.454, 3.23, 20.582], [0.072, 9.716, 22.177], [10.502, 8.527, 18.435], [1.72, 5.919, 17.356], [3.568, 5.725, 23.749], [5.321, 3.061, 22.656], [8.745, 3.35, 20.342], [5.246, 2.328, 16.63], [7.074, 10.978, 23.761], [2.047, 7.7, 16.636], [1.821, 3.06, 22.649], [6.954, 9.783, 20.08], [1.826, 9.686, 24.126], [8.821, 4.437, 24.121], [0.067, 4.466, 22.164], [4.909, 4.289, 17.142], [5.372, 1.837, 18.992], [0.3, 9.708, 20.106], [10.068, 10.914, 18.291], [7.07, 4.469, 22.17], [7.072, 1.946, 22.371], [8.824, 9.688, 24.134], [1.824, 5.646, 19.497], [3.885, 11.043, 18.263], [7.07, 5.726, 23.754], [7.045, 4.68, 20.057], [3.426, 9.325, 16.596], [8.863, 5.921, 20.328], [8.827, 1.629, 24.182], [8.803, 7.177, 18.832], [5.22, 10.976, 20.45], [10.141, 8.802, 13.038], [8.842, 8.778, 20.462], [1.791, 3.367, 20.528], [3.581, 9.719, 22.175], [1.824, 8.557, 20.566], [8.824, 8.314, 22.663], [4.752, 10.482, 15.558], [2.919, 4.633, 14.386], [9.854, 9.043, 15.983], [6.338, 1.336, 11.85], [2.483, 9.314, 14.566], [3.61, 6.76, 14.424], [7.209, 0.902, 18.952], [8.661, 2.288, 17.921], [8.285, 8.4, 14.362], [5.206, 10.254, 12.58], [8.394, 1.339, 15.92], [5.291, 5.823, 20.245], [3.214, 10.836, 12.963], [7.093, 8.539, 18.52], [1.9, 1.935, 18.256], [1.19, 7.66, 14.381], [8.47, 3.448, 14.396], [2.886, 4.182, 16.554], [6.584, 3.552, 18.339], [10.238, 5.933, 18.092], [9.774, 10.367, 11.429]]}, "notes_on_the_results": {"known_limit": "Where our DFT code holds a lanthanide's 4f shell in the core, it uses pslibrary's PAW files with an added f projector. That projector was set by agreement with VASP, so a repeat in VASP isn't wholly independent. "}, "run_times": ["melt and quench of 2 cells with the learned potential PET-MAD, 64 runs (165 atoms): 2,588 to 6,067 s each on 4 vCPUs (AMD EPYC, Intel Xeon).", "r²SCAN relaxation in our DFT code, 128 runs (165 atoms): 529 to 2,604 s each on 16 vCPUs (AMD EPYC, Intel Xeon).", "HSE06 single point in our DFT code, 4 runs (165 atoms): 817 to 1,322 s each on 16 vCPUs (AMD EPYC, Intel Xeon)."]}